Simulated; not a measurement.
{"formula": "RbLi2Be2F7", "space_group": "P2_1/c", "property": "effective masses", "method": {"name": "r²SCAN without spin–orbit coupling or phonons, as the bare bands' conductivity masses, averaged over each edge's carriers at 300 K", "program": "The DFT code and BoltzTraP2 26.3.1", "known_error": "We have no test on bands as narrow as its holes', whose masses depend strongly on the functional, and whose real carriers often hop as small polarons, while in our tests the electrons' masses of 12 semiconductors were 8% off HSE06's."}, "notes": ["A carrier's mass is the harmonic mean over directions.", "The distance to the next band is the least at one k-point, among the states within 0.1 eV of the edge.", "Values are capped at 50 mₑ. A heavier mass is only rough, and the interpolation's noise can make it far too light.", "Coordinates of k are in the reciprocal axes of the conventional cell.", "The remaining notes are on the crystal's structure and ground state.", "The gap of a halide in r²SCAN is typically 25 to 35% too narrow, by our tests."], "structure": {"cell": {"a": 12.227, "b": 4.906, "c": 9.965, "beta": 90.7}, "sites": [["Rb", "4e", 0.2495, 0.2351, 0.1423], ["Li", "4e", -0.0002, 0.196, 0.3447], ["Li", "4e", 0.498, 0.2114, 0.3537], ["Be", "4e", 0.1291, 0.6946, 0.4083], ["Be", "4e", 0.3638, 0.7361, 0.3945], ["F", "4e", 0.0351, 0.6696, 0.8262], ["F", "4e", 0.1242, 0.727, 0.0567], ["F", "4e", 0.1236, 0.1156, 0.8905], ["F", "4e", 0.2412, 0.6998, 0.8489], ["F", "4e", 0.3799, 0.0728, 0.8902], ["F", "4e", 0.3847, 0.6511, 0.0353], ["F", "4e", 0.4383, 0.6159, 0.7926]], "relaxed_in": "r²SCAN", "starting_structure": "a calculated one from the Materials Project"}, "values": {"electron_mass_mₑ": 0.63, "electron_masses_by_direction_mₑ": {"at 3° from a": 0.61, "along b": 0.64, "at 3° from the normal to the ab plane": 0.65}, "electron_density_of_states_mass_mₑ": 0.63, "effective_density_of_conduction_states_at_300_K_per_cm3": 1.2e+19, "conduction_bottom_at": "Γ", "distance_to_the_next_conduction_band_eV": 0.9, "hole_mass_mₑ": 15, "hole_masses_by_direction_mₑ": {"along b": 8.0, "along c": 14, "along a": "over 50"}, "hole_density_of_states_mass_mₑ": 14, "effective_density_of_valence_states_at_300_K_per_cm3": 1.4e+21, "valence_top_at": "near k = (0, 0.43, 0)", "distance_to_the_next_valence_band_eV": 0.0}, "ground_state": {"method": "r²SCAN", "program": "dft", "energy_above_hull_meV_per_atom": 0, "magnetic_order": "none"}, "notes_on_the_results": {"notes": ["Holes, whose edge lies at a point near k = (0, 0.43, 0): 7.98 mₑ along b, 14.5 along c and 1300 along a, with a harmonic mean of 15.4. Their density-of-states mass, with all bands and valleys, is 14.4 mₑ. At the edge's own wavevector, the next band lies 0.01 eV lower. Among the states within 0.1 eV of the edge, that vertical distance falls to zero."]}, "run_times": {"this_property": ["r²SCAN single point with band energies, 6 runs (48 atoms, 16 k-points): from 7 s (bands at 1 k-point) to 58 s (bands at 167 k-points) on 16 vCPUs (AMD EPYC), summing to 3.8 min.", "BoltzTraP2, band interpolation and Boltzmann transport (48 atoms, 22 bands, 324 irreducible k-points): 11 s on 4 vCPUs (AMD EPYC).", "Together these used 62 vCPU-minutes."]}}